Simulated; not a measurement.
{"formula": "AgBiCl4", "space_group": "C2/c", "property": "refractive index and optical absorption", "method": {"name": "r²SCAN with spin–orbit coupling, by independent particles, with the shift that would give HSE06's gap without the coupling, and without excitons, local fields or phonons", "program": "dft", "known_error": "In our tests it missed 15 measured gaps of compounds of Tl, Pb or Bi by 0.4 eV on average, mostly too low, and eight refractive indices were 4% too high."}, "notes": ["Each transition is smeared by 0.1 eV, which limits how well an onset is placed.", "The remaining notes are on the crystal's structure and ground state.", "r²SCAN+rVV10 puts Cu's and Ag's filled d levels too high, so such a compound's gap is typically 1 to 2 eV too narrow, and can close.", "With spin–orbit coupling a gap in r²SCAN+rVV10 is usually too narrow, so it needn't be nearer the real one than the gap without."], "structure": {"cell": {"a": 7.559, "b": 16.102, "c": 6.72, "beta": 123.91}, "sites": [["Ag", "4e", 0, 0.0591, 0.25], ["Bi", "4e", 0, 0.8196, 0.25], ["Cl", "8f", 0.2398, 0.0666, 0.734], ["Cl", "8f", 0.2428, 0.1872, 0.2385]], "relaxed_in": "r²SCAN+rVV10", "starting_structure": "a calculated one from the Alexandria database"}, "values": {"refractive_index_at_long_wavelengths": 2.09, "electronic_permittivity": 4.37, "refractive_index_at_589_nm": 2.21, "refractive_index_at_589_nm_by_polarisation": {"nearly perpendicular to the ab plane": 2.14, "at 9° from a": 2.21, "along b": 2.28}, "birefringence_at_long_wavelengths": 0.093, "birefringence_at_589_nm": 0.142, "abbe_number": 11, "onset_of_direct_absorption_at_1_per_μm_eV": 3.16, "onset_above_band_gap_eV": 0.03, "onset_of_direct_absorption_at_10_per_μm_eV": 3.35, "direct_absorption_at_589_nm_per_μm": 0, "efficiency_of_an_ideal_solar_cell_0.5_μm_thick_by_direct_absorption_percent": 3.0}, "ground_state": {"method": "r²SCAN+rVV10", "program": "dft", "energy_above_hull_meV_per_atom": 32, "magnetic_order": "none"}, "notes_on_the_results": {"notes": ["Every transition is moved up by 0.86 eV, which without the coupling would make the least direct gap 4.21 eV, as in HSE06. The coupling narrows r²SCAN's least direct gap by 1.05 eV, to 2.30 eV, which the shift makes 3.16 eV. It narrows r²SCAN's band gap by 1.05 eV, and the same change turns the 4.17 eV in HSE06 into 3.12 eV.", "The polarisations' onsets lie close together: their spread, from where one reaches 1 per μm to where all do, is 0.03 eV.", "Up to 10 eV, the mean ε₂, smoothed by 0.1 eV, has peaks of 4.7 at 3.6 eV, 5.3 at 5.8 eV and 4.1 at 7.5 eV.", "Sunlight (AM1.5G) offers 1.3 mA/cm² above the band gap of 3.12 eV, of which a film 500 nm thick on a mirror, with no reflection at its front, absorbs 1.1. With only the radiative loss of a perfect absorber with that gap, a film's efficiency would be 3.0%.", "Without the coupling, by the same functional and shift, absorption would reach 1 per μm at 4.21 eV, which is 0.04 eV above its band gap of 4.17 eV; the index at 589 nm would be 2.11; the Abbe number would be 18.4; a film's efficiency would be 0.0%."]}, "run_times": {"this_property": ["r²SCAN single point, 2 runs (12 atoms): 19 s (36 k-points) and 40 s (120 k-points) on 4 vCPUs (Intel Xeon).", "r²SCAN single point with band energies, 2 runs (12 atoms, 36 k-points): 5 s (bands at 45 k-points) and 6 s (bands at 85 k-points) on 16 vCPUs (AMD EPYC).", "r²SCAN single point with band energies (12 atoms, 36 k-points, bands at 39 k-points): 43 s on 4 vCPUs (Intel Xeon).", "HSE06 single point with band energies (12 atoms, 20 k-points, bands at 5 k-points): 30 s on 16 vCPUs (Intel Xeon).", "r²SCAN+SOC single point with band energies (12 atoms, 36 k-points, with a search for the band edges over many further k-points): 9 s on 16 vCPUs (AMD EPYC).", "r²SCAN+SOC single point with independent-particle optics (12 atoms, 40 k-points, 1,080-point k-mesh for the optics, 246 bands): 16 min on 16 vCPUs (Intel Xeon).", "r²SCAN single point with independent-particle optics (12 atoms, 40 k-points, 1,080-point k-mesh for the optics, 123 bands): 2.5 min on 16 vCPUs (Intel Xeon).", "r²SCAN single point with independent-particle optics (12 atoms, 48 k-points, 24-point k-mesh for the optics, 123 bands, k·p interpolation between the k-points): 47 s on 4 vCPUs (Intel Xeon).", "Together these used 5.3 vCPU-hours."]}}